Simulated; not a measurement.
{"formula": "Pr2Ga", "space_group": "Pnma", "property": "relaxed structure and formation energy", "method": {"name": "r²SCAN", "program": "our DFT code", "known_error": "On compounds of trivalent lanthanides with 4f in the core in our tests, it missed measured volumes by 1.5% and five formation enthalpies by 0.1 eV per atom on average. Its competing phases and elements may have used one too. Put on one zero, their energies agreed within 0.13 meV per atom in nine of ten, but about one magnetic run in fifty ended in another state."}, "notes": ["A learned potential took the relaxation's first steps, and DFT finished it. No distortion of lower symmetry was looked for, except any that an order of spins or orbitals brings, so the crystal may be unstable against one.", "The hull is built from a list of measured and predicted phases of these elements, in the same method. Most of those were relaxed by a learned potential and then loosely by DFT, which in a few left the potential's cell as it was.", "The states at the Fermi level are averaged over about 0.1 eV.", "A label such as Pr1 counts that element's sites, in the structure's order.", "The formation energy is relative to double hcp Pr and α-Ga.", "Pr is calculated as trivalent, with its 4f electrons held in the core, so their moment and levels are left out. Its PAW file is pslibrary's, regenerated with an added f projector that was set by agreement with VASP.", "Holding 4f in the core leaves false steps in formation energy from one lanthanide to the next. The energy above the hull mostly cancels these steps. A frozen 4f shell overstates the lanthanides' contraction. In our r²SCAN tests against measured cells, insulators' volumes were typically 2% too large with Pr or Nd and 1 to 2% too small with Dy to Tm, against 0.5% too large with Y, La or Lu."], "caution": "Some of these results are doubtful; see the notes after them.", "values": {"formation_energy_eV_per_atom": -0.455, "energy_above_hull_meV_per_atom": 18, "band_gap_eV": 0.0, "states_at_fermi_level_per_eV_per_atom": 0.88, "unenhanced_sommerfeld_coefficient_mJ_per_K2_per_mol_of_atoms": 2.08, "density_g_per_cm3": 6.72, "volume_Å3_per_atom": 28.95, "magnetic_order_without_4f_moments": "none", "dimensions_of_bonding": 3, "is_polar": false, "nearest_neighbours_Å": {"Pr–Ga": 3.12}, "neighbours": {"Pr1": "5 Ga (2 at 3.16, 1 at 3.17 and 2 at 3.82 Å) and 8 Pr at 3.46 to 4.03 Å", "Pr2": "5 Ga at 3.12 to 3.60 Å and 8 Pr at 3.46 to 4.03 Å", "Ga": "10 Pr at 3.12 to 3.82 Å"}, "lowest_mixture_of_other_formulas": [{"formula": "Pr5Ga3", "space_group": "P4/ncc", "share_of_atoms": 0.889, "formation_energy_eV_per_atom": -0.532, "structure_is_from": "the Materials Project"}, {"formula": "Pr", "share_of_atoms": 0.111}], "energy_above_that_mixture_meV_per_atom": 18}, "measured": ["Measured: volume 28.10 Å³/atom (diffraction)."], "structure": {"cell": {"a": 6.795, "b": 5.227, "c": 9.78}, "sites": [["Pr", "4c", 0.0078, 0.25, 0.1916], ["Pr", "4c", 0.1874, 0.25, 0.5839], ["Ga", "4c", 0.217, 0.25, 0.9024]], "relaxed_in": "r²SCAN", "before_relaxation": {"source": "a calculated one from the Materials Project", "space_group": "Pnma", "cell": {"a": 6.785, "b": 5.245, "c": 9.712}, "sites": [["Pr", "4c", 0.0003, 0.25, 0.1925], ["Pr", "4c", 0.1934, 0.25, 0.5853], ["Ga", "4c", 0.2205, 0.25, 0.9055]]}}, "notes_on_the_results": {"notes": ["Learned potentials relaxed some other structures of this formula and put them higher, and DFT didn't calculate them, so one may still be lower. The nearest is in space group P6_3/mmc, and is estimated to lie about 40 meV per atom higher.", "The relaxed crystal is itself among the listed phases, one from the Materials Project, and the Materials Project or the COD lists a sample in its space group.", "No lower state came from starting with parallel or opposed spins."]}, "run_times": {"relaxation_and_ground_state": ["The learned potential PET-OMat, first guess at the structure, which DFT may not use (12 atoms): 9 s on 4 vCPUs (AMD EPYC).", "Our DFT code, r²SCAN single point, 15 runs (12 atoms): from 12 s (96 k-points, light settings) to 69 s (96 k-points, spin-polarised, light settings) on 4 vCPUs (AMD EPYC), summing to 11 min.", "Our DFT code, r²SCAN single point, 3 runs (12 atoms): from 13 s to 15 s (both of those: 96 k-points, spin-polarised, light settings) on 16 vCPUs (AMD EPYC), summing to 42 s.", "Our DFT code, r²SCAN relaxation (12 atoms, 120 k-points, 5 steps): 13 s on 16 vCPUs (AMD EPYC).", "Our DFT code, r²SCAN single point with band energies (12 atoms, 120 k-points, bands at 150 k-points): 16 s on 16 vCPUs (AMD EPYC).", "Together these used 63 vCPU-minutes."]}}